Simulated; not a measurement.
{"formula": "Cs2LiGa3F12", "space_group": "R-3m", "property": "orbital make-up of the electronic states", "method": {"name": "r²SCAN, with Löwdin's projections of the states", "program": "our DFT code", "known_error": "In our tests on 61 crystals, our DFT code and VASP agreed within 0.05 eV on a centre and 1 point on a share nine times in ten, but another choice of orbitals often changes a share by 10 to 60% of itself, and typically moves a centre by 0.1 eV, or by 0.3 for an early metal's d and 0.7 for a metal's p."}, "notes": ["Our DFT code projects the states on free atoms' orbitals, made orthogonal by Löwdin's method, and our own script averages over energy, so counts and shares are approximate.", "A shell's centre is the mean energy of the middle 80% of its filled states, over all its element's atoms, and its marks are the means around their 10% and 90% points. Its count includes its share of the bonds, so a formally empty shell has one too.", "What a shell has below the lowest energy that is counted, as in the 2s bands of N, O and F, is left out, so its count can be short.", "Energies are from the valence-band top, and states are counted down to −12 eV, or −17 for Cs 5p and Ga 4s. A shell may have gaps between its marks, so its centre is a mean and needn't be a level. Weight in a distant band can pull a mark far out, and the centre too.", "The shares of the highest filled and the lowest empty state are means over any states that are degenerate with them. Those within 0.3 eV can differ, since a flatter band nearby can outweigh that state.", "The empty d shell of Cs isn't projected on, so the other atoms' shares take in part of that weight.", "These states are calculated without spin–orbit coupling, which would split Cs 5p.", "The remaining notes are on the crystal's structure and ground state.", "The gap of a halide in r²SCAN is typically 25 to 35% too narrow, by our tests."], "caution": "Some of these results are doubtful; see the notes after them.", "structure": {"cell": {"a": 7.249, "c": 17.523}, "sites": [["Cs", "6c", 0, 0, 0.37], ["Li", "3a", 0, 0, 0], ["Ga", "9d", 0.5, 0, 0.5], ["F", "18h", 0.1281, 0.8719, 0.1872], ["F", "18h", 0.1338, 0.8662, 0.9346]], "relaxed_in": "r²SCAN", "starting_structure": "a calculated one from the Alexandria database"}, "values": {"filled_shells": {"Cs 5p": {"electrons_per_atom": 5.9, "centre_eV": -4.32, "lower_mark_eV": -4.5, "upper_mark_eV": -3.3}, "Ga 4s": {"electrons_per_atom": 0.4, "centre_eV": -5.15, "lower_mark_eV": -5.9, "upper_mark_eV": -3.0}, "Ga 4p": {"electrons_per_atom": 0.6, "centre_eV": -3.21, "lower_mark_eV": -4.7, "upper_mark_eV": -1.5}, "F 2p": {"electrons_per_atom": 5.7, "centre_eV": -1.5, "lower_mark_eV": -4.1, "upper_mark_eV": -0.2}}, "shares_within_0.3_eV_of_the_valence_band_top_percent": {"F 2p": 98, "the rest": 2}, "shares_within_0.3_eV_of_the_conduction_band_bottom_percent": {"Ga 4s": 34, "F 2p": 11, "Ga 4p": 1, "the rest": 54}, "shares_of_the_highest_filled_state_percent": {"F 2p": 99, "the rest": 1}, "shares_of_the_lowest_empty_state_percent": {"Ga 4s": 33, "F 2p": 9, "the rest": 58}}, "ground_state": {"method": "r²SCAN", "program": "our DFT code", "energy_above_hull_meV_per_atom": 0, "magnetic_order": "none"}, "notes_on_the_results": {"notes": ["The highest energy at which Cs 5p holds most of the states is −4.07 eV, with no empty range between that and the next filled states.", "The rest of the states lies in shells that aren't named, such as most elements' outer s, or in no orbital, as between the atoms. At the conduction-band bottom it is so large that the named shells are a poor description. Most metals' empty p shells aren't projected on, so their neighbours' counts and shares take in part of that weight."]}, "run_times": {"this_property": ["Our DFT code, r²SCAN single point with density of states (18 atoms, 5×5×5 k-mesh, 10×10×10 k-mesh for the density of states): 30 s on 16 vCPUs (Intel Xeon)."]}}